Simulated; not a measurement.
{"formula": "Nb4Rh5Ga", "space_group": "Pmmm", "property": "orbital make-up of the electronic states", "method": {"name": "r²SCAN, with Löwdin's projections of the states", "program": "our DFT code", "known_error": "In our tests on 61 crystals, our DFT code and VASP agreed within 0.05 eV on a centre and 1 point on a share nine times in ten, but another choice of orbitals often changes a share by 10 to 60% of itself, and typically moves a centre by 0.1 eV, or by 0.3 for an early metal's d and 0.7 for a metal's p."}, "notes": ["Our DFT code projects the states on free atoms' orbitals, made orthogonal by Löwdin's method, and our own script averages over energy, so counts and shares are approximate.", "A shell's centre is the mean energy of the middle 80% of its filled states, over all its element's atoms, and its marks are the means around their 10% and 90% points. Its count includes its share of the bonds, so a formally empty shell has one too.", "Energies are from the Fermi level, and states are counted down to −12 eV, or −17 for Nb 4d, Ga 4s and Ga 4p. A shell may have gaps between its marks, so its centre is a mean and needn't be a level. Weight in a distant band can pull a mark far out, and the centre too.", "Densities of states are of both spins, and are converged to about 5%, except beside narrow peaks and in dips. Those at the Fermi level are averaged over about 0.1 eV, so beside a steep edge they take in its tail.", "The rest of the states lies in shells that aren't named, such as most elements' outer s, or in no orbital, as between the atoms. Most metals' empty p shells aren't projected on, so their neighbours' counts and shares take in part of that weight."], "values": {"filled_shells": {"Nb 4d": {"electrons_per_atom": 4.1, "centre_eV": -2.59, "lower_mark_eV": -4.9, "upper_mark_eV": -0.4}, "Rh 4d": {"electrons_per_atom": 8.2, "centre_eV": -3.01, "lower_mark_eV": -4.8, "upper_mark_eV": -1.1}, "Ga 4s": {"electrons_per_atom": 1.1, "centre_eV": -7.29, "lower_mark_eV": -9.4, "upper_mark_eV": -2.2}, "Ga 4p": {"electrons_per_atom": 2.2, "centre_eV": -3.89, "lower_mark_eV": -7.1, "upper_mark_eV": -0.8}}, "states_at_the_fermi_level_per_eV_per_atom": 0.7, "mean_states_per_eV_per_atom_in_ranges_from_the_fermi_level": {"−1.5 to 0 eV": 0.88, "−0.3 to 0 eV": 0.73, "0 to 0.3 eV": 0.66, "0 to 1.5 eV": 0.7}, "shares_at_the_fermi_level_percent": {"Nb 4d": 55, "Rh 4d": 30, "Ga 4p": 4, "the rest": 11}, "states_at_the_fermi_level_per_eV_per_atom_of_its_element": {"Nb 4d": 0.95, "Rh 4d": 0.42, "Ga 4s": 0.022, "Ga 4p": 0.26}}, "structure": {"cell": {"a": 2.85, "b": 3.775, "c": 14.246}, "sites": [["Nb", "2q", 0, 0, 0.0982], ["Nb", "2q", 0, 0, 0.302], ["Rh", "1f", 0.5, 0.5, 0], ["Rh", "2t", 0.5, 0.5, 0.2018], ["Rh", "2t", 0.5, 0.5, 0.4048], ["Ga", "1c", 0, 0, 0.5]], "relaxed_in": "r²SCAN", "starting_structure": "a calculated one from the Alexandria database"}, "ground_state": {"method": "r²SCAN", "program": "our DFT code", "energy_above_hull_meV_per_atom": 63, "magnetic_order": "none"}, "notes_on_the_results": {"notes": ["Within 1.5 eV of the Fermi level the density of states, per eV and atom and averaged over about 0.1 eV, is highest (1.04) at −0.70 eV. Within 1.5 eV of the Fermi level it is lowest (0.60) at +0.30 eV."]}, "run_times": {"this_property": ["Our DFT code, r²SCAN single point with density of states (10 atoms, 360 k-points, 1,955-point k-mesh for the density of states): 31 s on 16 vCPUs (AMD EPYC)."]}}